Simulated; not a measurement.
{"formula": "TiMnCoRh", "space_group": "F-43m", "property": "optical response and colour of a metal", "method": {"name": "r²SCAN", "program": "dft", "known_error": "In our tests on 21 metals, its reflectance near 633 nm missed the measured one by 4 percentage points in the median, but by 19 to 28 in copper, TiN and AuAl₂, and in an earlier test by 38 in VN."}, "notes": ["The spectrum is that of independent particles, without local fields or spin–orbit coupling. The free electrons' damping isn't calculated, but taken as 0.1 eV. The transitions between bands are smeared by 0.1 eV, and their lifetimes, which would smooth peaks and dips, are left out.", "A reflectance is a flat surface's at normal incidence, and the colour is that of its mirror reflection in daylight. They and ε are means over polarisations. The film is free-standing and has that mean ε, and the sunlight is AM1.5G. The sphere is far smaller than the wavelength, and a value for a range is a mean over photon energy.", "These are the figures of the magnetic order that is given, and can change much with that order. The plasma energy and colour can be far off if the moments are false.", "The lowest plasmon is taken as the first energy at which ε₁ rises through zero with an ε₂ under 2, or under 5 if that zero is sharp. The strongest peak of energy loss can lie far higher. Over 8 eV ε₁ often grazes zero, so the plasmon can be many eV wide, and another zero could have counted. Its energy hasn't been tested against measurement.", "The remaining notes are on the crystal's structure and ground state.", "r²SCAN puts the magnetic metals Cr, Fe and Co too low in energy beside many of their compounds, so one that has been made can seem unstable, most of all where that element is among its competing phases.", "r²SCAN can give a metal moments that are too large, or that the real one lacks, and can choose the wrong order."], "values": {"unscreened_plasma_energy_of_free_electrons_eV": 3.17, "lowest_plasmon_eV": 11.88, "interband_onset_eV": null, "reflectance_percent": {"450 nm": 62, "550 nm": 61, "633 nm": 56, "650 nm": 55}, "permittivity_at_633_nm": {"ε1": 25, "ε2": 31}, "interband_ε2": {"0.5 eV": 50, "0.75 eV": 24, "1 eV": 15, "1.25 eV": 15, "1.5 eV": 17, "2 eV": 33, "3 eV": 29, "5 eV": 9.3}, "colour_CIELAB": {"L*": 82, "a*": -1, "b*": -1, "C*": 1}, "sunlight_absorbed_by_an_opaque_piece_percent": 45, "daylight_through_a_10_nm_film_percent": 11, "absorption_of_a_small_sphere_in_water_um2_per_um3": {"400 to 700 nm": 7.2, "700 to 1350 nm": 3.6}, "mean_interband_ε2_from_800_to_2500_nm": 21}, "structure": {"cell": {"a": 6.01}, "sites": [["Ti", "4a", 0, 0, 0], ["Mn", "4b", 0.5, 0.5, 0.5], ["Co", "4c", 0.25, 0.25, 0.25], ["Rh", "4d", 0.75, 0.75, 0.75]], "relaxed_in": "r²SCAN", "starting_structure": "a calculated one from the Alexandria database"}, "ground_state": {"method": "r²SCAN", "program": "dft", "energy_above_hull_meV_per_atom": 30, "magnetic_order": "ferromagnetic"}, "notes_on_the_results": {"notes": ["The mean ε₁ first rises through zero at 0.88 eV, but with an ε₂ of 21 that is too damped to count as a plasmon. The lowest zero that is sharp, or has little loss, is the plasmon at 11.88 eV.", "Up to 8 eV, the mean ε₂ of the transitions between bands has a local peak of 41 at 2.2 eV. It is already over 1 at 0.3 eV, the lowest energy that is looked at, so no onset is given. A clear window, in which it stays under 1 just above the plasmon, is looked for only where the plasmon lies under 5 eV.", "Between 0.5 and 5 eV, a small sphere of it in water absorbs with its most prominent peak at 0.96 eV, where its cross-section for each volume is 5.0 μm² per μm³ and ε is 3.7 + 17i. By 5 eV that cross-section has risen further, to 53. The sphere's plasmon needs ε₁ near −3.5 and a small ε₂."]}, "run_times": {"this_property": ["r²SCAN single point with independent-particle optics (4 atoms, 16×16×16 k-mesh, 72 bands, k·p interpolation between the k-points, spin-polarised): 84 s on 4 vCPUs (AMD EPYC)."]}}